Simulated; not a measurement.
{"series": "on β-Si₃N₄(0001) with 6.0 NH₂ and 6.0 NH per nm²: M(C₅H₅)₂ binds at N–H and loses Cp as CpH", "what_changes": "the central atom M", "about": "These values are gathered from the members' own records, and the series may have further members that aren't given here. A pair of members is compared in the methods that have both. The methods disagree on it if two put it in opposite orders, each by more than any stated margin, and it's otherwise too close to tell if one is within that margin. Signs are counted likewise. A percentage is null where the mean size is within the margin. Agreement between methods doesn't show that they're right.", "quantities": [{"quantity": "the barrier from the lowest earlier minimum on the surface to the saddle, in eV", "methods_and_checks": [{"for": ["Co"], "about": "Plane-wave PAW DFT on slabs in the DFT code, with no zero-point terms. A learned potential proposed the structures, r²SCAN+rVV10 converged them, and any other method is a single point on those. This sort of step missed our check against measurements. Against 4 measured apparent activation energies, of silanes with silica's OH and of water with Al–CH₃, with zero-point terms added, r²SCAN+rVV10 was off by 0.27 eV on average (31% of their mean size), and too low in 2. On the same structures the error was 0.26 eV (30%) in HSE06-D3(BJ), 0.28 eV (33%) in rev-vdW-DF2, 0.48 eV (56%) in RPBE. Of 5 differences over 0.3 eV between those cases, r²SCAN+rVV10 had the right sign in 3, and was off by 0.45 eV (55%) on average. One reference was measured in supercritical CO₂, and one is our slope through two measured rates. No barrier of a metal precursor, or on a nitride, was checked. As a rough test of energies, one molecule's ligand exchanges in r²SCAN+rVV10 released this share of a whole cycle's measured heat, which includes the film's condensation: 72% for Al₂O₃. RPBE has no dispersion term, so can put a state that dispersion binds, as it does a large adsorbed molecule, far too high. The methods' agreement is therefore also counted without it. A value “on a cluster” is a hybrid's on the slab, corrected to the named method on a cluster that is cut from it, and so isn't independent of that hybrid's."}, {"for": ["Fe", "Mg", "Mn", "Ni", "Ru"], "about": "Plane-wave PAW DFT on slabs in the DFT code, with no zero-point terms. A learned potential proposed the structures, r²SCAN+rVV10 converged them, and any other method is a single point on those. This sort of step missed our check against measurements. Against 4 measured apparent activation energies, of silanes with silica's OH and of water with Al–CH₃, with zero-point terms added, r²SCAN+rVV10 was off by 0.27 eV on average (31% of their mean size), and too low in 2. On the same structures the error was 0.26 eV (30%) in HSE06-D3(BJ), 0.28 eV (33%) in rev-vdW-DF2, 0.48 eV (56%) in RPBE. Of 5 differences over 0.3 eV between those cases, r²SCAN+rVV10 had the right sign in 3, and was off by 0.45 eV (55%) on average. One reference was measured in supercritical CO₂, and one is our slope through two measured rates. No barrier of a metal precursor, or on a nitride, was checked. As a rough test of energies, one molecule's ligand exchanges in r²SCAN+rVV10 released this share of a whole cycle's measured heat, which includes the film's condensation: 72% for Al₂O₃. RPBE has no dispersion term, so can put a state that dispersion binds, as it does a large adsorbed molecule, far too high. The methods' agreement is therefore also counted without it."}], "members": [{"member": "Co", "note": "Its own record lists a doubt.", "r²SCAN+rVV10": 1.98, "HSE06-D3(BJ)": 2.05, "rev-vdW-DF2": 2.0, "RPBE": 2.67, "ωB97M-V on a cluster": 2.24}, {"member": "Fe", "note": "Its own record lists a doubt. The program warned of one of its states in rev-vdW-DF2 and RPBE.", "r²SCAN+rVV10": 2.85, "HSE06-D3(BJ)": 2.62, "rev-vdW-DF2": 3.21, "RPBE": 3.75, "ωB97M-V": 2.8}, {"member": "Mg", "note": "Its own record lists a doubt. Its path starts with a bond already parted, so its barrier may be only a later part's.", "r²SCAN+rVV10": 1.36, "HSE06-D3(BJ)": 1.45, "rev-vdW-DF2": 1.27, "RPBE": 1.28, "ωB97M-V": 1.53}, {"member": "Mn", "r²SCAN+rVV10": 1.27, "HSE06-D3(BJ)": 1.33, "rev-vdW-DF2": 1.18, "RPBE": 1.23, "ωB97M-V": 1.45}, {"member": "Ni", "r²SCAN+rVV10": 1.78, "HSE06-D3(BJ)": 1.7, "rev-vdW-DF2": 1.78, "RPBE": 2.41}, {"member": "Ru", "note": "Its own record lists a doubt. Its largest rise ends at a product far above its lowest.", "r²SCAN+rVV10": 2.6, "HSE06-D3(BJ)": 2.85, "rev-vdW-DF2": 2.55, "RPBE": 3.31, "ωB97M-V": 3.06}], "agreement": {"margin": 0.03, "all methods but RPBE and ωB97M-V on a cluster": {"on_each_member's_sign": {"agree": 6, "disagree": 0}, "on_each_pair's_order": {"agree": 14, "disagree": 1}}, "all methods": {"on_each_member's_sign": {"agree": 6, "disagree": 0}, "on_each_pair's_order": {"agree": 14, "disagree": 1}}, "HSE06-D3(BJ) against r²SCAN+rVV10": {"on_each_member's_sign": {"agree": 6, "disagree": 0}, "on_each_pair's_order": {"agree": 14, "disagree": 1}, "mean_difference": 0.0267, "mean_absolute_difference_as_percent_of_the_mean_size": 6.6, "mean_absolute_difference_in_changes_between_members_as_percent_of_their_mean_size": 24.7}, "rev-vdW-DF2 against r²SCAN+rVV10": {"on_each_member's_sign": {"agree": 6, "disagree": 0}, "on_each_pair's_order": {"agree": 15, "disagree": 0}, "mean_difference": 0.025, "mean_absolute_difference_as_percent_of_the_mean_size": 5.2, "mean_absolute_difference_in_changes_between_members_as_percent_of_their_mean_size": 22.3}, "ωB97M-V against r²SCAN+rVV10": {"on_each_member's_sign": {"agree": 4, "disagree": 0}, "on_each_pair's_order": {"agree": 5, "disagree": 1}, "mean_difference": 0.19, "mean_absolute_difference_as_percent_of_the_mean_size": 10.6, "mean_absolute_difference_in_changes_between_members_as_percent_of_their_mean_size": 25.8}, "RPBE against r²SCAN+rVV10": {"on_each_member's_sign": {"agree": 6, "disagree": 0}, "on_each_pair's_order": {"agree": 15, "disagree": 0}, "mean_difference": 0.468, "mean_absolute_difference_as_percent_of_the_mean_size": 25.8, "mean_absolute_difference_in_changes_between_members_as_percent_of_their_mean_size": 61.0}}}, {"quantity": "the largest rise on the whole way from the reactants to the products, any desorption included, in eV", "methods_and_checks": [{"for": ["Co"], "about": "Plane-wave PAW DFT on slabs in the DFT code, with no zero-point terms. A learned potential proposed the structures, r²SCAN+rVV10 converged them, and any other method is a single point on those. This sort of step missed our check against measurements. Against 4 measured apparent activation energies, of silanes with silica's OH and of water with Al–CH₃, with zero-point terms added, r²SCAN+rVV10 was off by 0.27 eV on average (31% of their mean size), and too low in 2. On the same structures the error was 0.26 eV (30%) in HSE06-D3(BJ), 0.28 eV (33%) in rev-vdW-DF2, 0.48 eV (56%) in RPBE. Of 5 differences over 0.3 eV between those cases, r²SCAN+rVV10 had the right sign in 3, and was off by 0.45 eV (55%) on average. One reference was measured in supercritical CO₂, and one is our slope through two measured rates. No barrier of a metal precursor, or on a nitride, was checked. As a rough test of energies, one molecule's ligand exchanges in r²SCAN+rVV10 released this share of a whole cycle's measured heat, which includes the film's condensation: 72% for Al₂O₃. RPBE has no dispersion term, so can put a state that dispersion binds, as it does a large adsorbed molecule, far too high. The methods' agreement is therefore also counted without it. A value “on a cluster” is a hybrid's on the slab, corrected to the named method on a cluster that is cut from it, and so isn't independent of that hybrid's."}, {"for": ["Fe", "Mg", "Mn", "Ni", "Ru"], "about": "Plane-wave PAW DFT on slabs in the DFT code, with no zero-point terms. A learned potential proposed the structures, r²SCAN+rVV10 converged them, and any other method is a single point on those. This sort of step missed our check against measurements. Against 4 measured apparent activation energies, of silanes with silica's OH and of water with Al–CH₃, with zero-point terms added, r²SCAN+rVV10 was off by 0.27 eV on average (31% of their mean size), and too low in 2. On the same structures the error was 0.26 eV (30%) in HSE06-D3(BJ), 0.28 eV (33%) in rev-vdW-DF2, 0.48 eV (56%) in RPBE. Of 5 differences over 0.3 eV between those cases, r²SCAN+rVV10 had the right sign in 3, and was off by 0.45 eV (55%) on average. One reference was measured in supercritical CO₂, and one is our slope through two measured rates. No barrier of a metal precursor, or on a nitride, was checked. As a rough test of energies, one molecule's ligand exchanges in r²SCAN+rVV10 released this share of a whole cycle's measured heat, which includes the film's condensation: 72% for Al₂O₃. RPBE has no dispersion term, so can put a state that dispersion binds, as it does a large adsorbed molecule, far too high. The methods' agreement is therefore also counted without it."}], "members": [{"member": "Co", "note": "Its own record lists a doubt.", "r²SCAN+rVV10": 1.98, "HSE06-D3(BJ)": 2.05, "rev-vdW-DF2": 2.14, "RPBE": 2.97, "ωB97M-V on a cluster": 2.24}, {"member": "Fe", "note": "Its own record lists a doubt. The program warned of one of its states in rev-vdW-DF2 and RPBE.", "r²SCAN+rVV10": 2.85, "HSE06-D3(BJ)": 2.62, "rev-vdW-DF2": 3.21, "RPBE": 3.99, "ωB97M-V": 2.8}, {"member": "Mg", "note": "Its own record lists a doubt. Its path starts with a bond already parted, so its barrier may be only a later part's.", "r²SCAN+rVV10": 1.36, "HSE06-D3(BJ)": 1.45, "rev-vdW-DF2": 1.27, "RPBE": 1.93, "ωB97M-V": 1.53}, {"member": "Mn", "r²SCAN+rVV10": 1.27, "HSE06-D3(BJ)": 1.33, "rev-vdW-DF2": 1.18, "RPBE": 1.75, "ωB97M-V": 1.45}, {"member": "Ni", "r²SCAN+rVV10": 1.78, "HSE06-D3(BJ)": 1.7, "rev-vdW-DF2": 1.78, "RPBE": 2.67}, {"member": "Ru", "note": "Its own record lists a doubt. Its largest rise ends at a product far above its lowest.", "r²SCAN+rVV10": 3.3, "HSE06-D3(BJ)": 3.34, "rev-vdW-DF2": 3.07, "RPBE": 3.53, "ωB97M-V": 3.45}], "agreement": {"margin": 0.03, "all methods but RPBE and ωB97M-V on a cluster": {"on_each_member's_sign": {"agree": 6, "disagree": 0}, "on_each_pair's_order": {"agree": 14, "disagree": 1}}, "all methods": {"on_each_member's_sign": {"agree": 6, "disagree": 0}, "on_each_pair's_order": {"agree": 14, "disagree": 1}}, "HSE06-D3(BJ) against r²SCAN+rVV10": {"on_each_member's_sign": {"agree": 6, "disagree": 0}, "on_each_pair's_order": {"agree": 15, "disagree": 0}, "mean_difference": -0.00833, "mean_absolute_difference_as_percent_of_the_mean_size": 4.5, "mean_absolute_difference_in_changes_between_members_as_percent_of_their_mean_size": 14.0}, "rev-vdW-DF2 against r²SCAN+rVV10": {"on_each_member's_sign": {"agree": 6, "disagree": 0}, "on_each_pair's_order": {"agree": 14, "disagree": 1}, "mean_difference": 0.0183, "mean_absolute_difference_as_percent_of_the_mean_size": 7.4, "mean_absolute_difference_in_changes_between_members_as_percent_of_their_mean_size": 25.6}, "ωB97M-V against r²SCAN+rVV10": {"on_each_member's_sign": {"agree": 4, "disagree": 0}, "on_each_pair's_order": {"agree": 6, "disagree": 0}, "mean_difference": 0.112, "mean_absolute_difference_as_percent_of_the_mean_size": 6.3, "mean_absolute_difference_in_changes_between_members_as_percent_of_their_mean_size": 9.4}, "RPBE against r²SCAN+rVV10": {"on_each_member's_sign": {"agree": 6, "disagree": 0}, "on_each_pair's_order": {"agree": 14, "disagree": 1}, "mean_difference": 0.717, "mean_absolute_difference_as_percent_of_the_mean_size": 34.3, "mean_absolute_difference_in_changes_between_members_as_percent_of_their_mean_size": 43.2}}}, {"quantity": "the saddle's energy from the gas, in eV", "methods_and_checks": [{"for": ["Co"], "about": "Plane-wave PAW DFT on slabs in the DFT code, with no zero-point terms. A learned potential proposed the structures, r²SCAN+rVV10 converged them, and any other method is a single point on those. This sort of step missed our check against measurements. Against 4 measured apparent activation energies, of silanes with silica's OH and of water with Al–CH₃, with zero-point terms added, r²SCAN+rVV10 was off by 0.27 eV on average (31% of their mean size), and too low in 2. On the same structures the error was 0.26 eV (30%) in HSE06-D3(BJ), 0.28 eV (33%) in rev-vdW-DF2, 0.48 eV (56%) in RPBE. Of 5 differences over 0.3 eV between those cases, r²SCAN+rVV10 had the right sign in 3, and was off by 0.45 eV (55%) on average. One reference was measured in supercritical CO₂, and one is our slope through two measured rates. No barrier of a metal precursor, or on a nitride, was checked. As a rough test of energies, one molecule's ligand exchanges in r²SCAN+rVV10 released this share of a whole cycle's measured heat, which includes the film's condensation: 72% for Al₂O₃. RPBE has no dispersion term, so can put a state that dispersion binds, as it does a large adsorbed molecule, far too high. The methods' agreement is therefore also counted without it. A value “on a cluster” is a hybrid's on the slab, corrected to the named method on a cluster that is cut from it, and so isn't independent of that hybrid's."}, {"for": ["Fe", "Mg", "Mn", "Ni", "Ru"], "about": "Plane-wave PAW DFT on slabs in the DFT code, with no zero-point terms. A learned potential proposed the structures, r²SCAN+rVV10 converged them, and any other method is a single point on those. This sort of step missed our check against measurements. Against 4 measured apparent activation energies, of silanes with silica's OH and of water with Al–CH₃, with zero-point terms added, r²SCAN+rVV10 was off by 0.27 eV on average (31% of their mean size), and too low in 2. On the same structures the error was 0.26 eV (30%) in HSE06-D3(BJ), 0.28 eV (33%) in rev-vdW-DF2, 0.48 eV (56%) in RPBE. Of 5 differences over 0.3 eV between those cases, r²SCAN+rVV10 had the right sign in 3, and was off by 0.45 eV (55%) on average. One reference was measured in supercritical CO₂, and one is our slope through two measured rates. No barrier of a metal precursor, or on a nitride, was checked. As a rough test of energies, one molecule's ligand exchanges in r²SCAN+rVV10 released this share of a whole cycle's measured heat, which includes the film's condensation: 72% for Al₂O₃. RPBE has no dispersion term, so can put a state that dispersion binds, as it does a large adsorbed molecule, far too high. The methods' agreement is therefore also counted without it."}], "members": [{"member": "Co", "note": "Its own record lists a doubt.", "r²SCAN+rVV10": 1.44, "HSE06-D3(BJ)": 1.48, "rev-vdW-DF2": 1.54, "RPBE": 2.97, "ωB97M-V on a cluster": 1.68}, {"member": "Fe", "note": "Its own record lists a doubt. The program warned of one of its states in rev-vdW-DF2 and RPBE.", "r²SCAN+rVV10": 2.31, "HSE06-D3(BJ)": 2.05, "rev-vdW-DF2": 2.75, "RPBE": 3.99, "ωB97M-V": 2.23}, {"member": "Mg", "note": "Its own record lists a doubt. Its path starts with a bond already parted, so its barrier may be only a later part's.", "r²SCAN+rVV10": 0.63, "HSE06-D3(BJ)": 0.6, "rev-vdW-DF2": 0.66, "RPBE": 1.93, "ωB97M-V": 0.73}, {"member": "Mn", "r²SCAN+rVV10": 0.42, "HSE06-D3(BJ)": 0.29, "rev-vdW-DF2": 0.5, "RPBE": 1.75, "ωB97M-V": 0.58}, {"member": "Ni", "r²SCAN+rVV10": 1.27, "HSE06-D3(BJ)": 1.14, "rev-vdW-DF2": 1.34, "RPBE": 2.67}, {"member": "Ru", "note": "Its own record lists a doubt. Its largest rise ends at a product far above its lowest.", "r²SCAN+rVV10": 2.02, "HSE06-D3(BJ)": 2.21, "rev-vdW-DF2": 2.05, "RPBE": 3.53, "ωB97M-V": 2.43}], "agreement": {"margin": 0.03, "all methods but RPBE and ωB97M-V on a cluster": {"on_each_member's_sign": {"agree": 6, "disagree": 0}, "on_each_pair's_order": {"agree": 14, "disagree": 1}}, "all methods": {"on_each_member's_sign": {"agree": 6, "disagree": 0}, "on_each_pair's_order": {"agree": 14, "disagree": 1}}, "HSE06-D3(BJ) against r²SCAN+rVV10": {"on_each_member's_sign": {"agree": 6, "disagree": 0}, "on_each_pair's_order": {"agree": 14, "disagree": 1}, "mean_difference": -0.0533, "mean_absolute_difference_as_percent_of_the_mean_size": 9.6, "mean_absolute_difference_in_changes_between_members_as_percent_of_their_mean_size": 20.7}, "rev-vdW-DF2 against r²SCAN+rVV10": {"on_each_member's_sign": {"agree": 6, "disagree": 0}, "on_each_pair's_order": {"agree": 15, "disagree": 0}, "mean_difference": 0.125, "mean_absolute_difference_as_percent_of_the_mean_size": 9.3, "mean_absolute_difference_in_changes_between_members_as_percent_of_their_mean_size": 16.5}, "ωB97M-V against r²SCAN+rVV10": {"on_each_member's_sign": {"agree": 4, "disagree": 0}, "on_each_pair's_order": {"agree": 5, "disagree": 1}, "mean_difference": 0.148, "mean_absolute_difference_as_percent_of_the_mean_size": 13.9, "mean_absolute_difference_in_changes_between_members_as_percent_of_their_mean_size": 21.7}, "RPBE against r²SCAN+rVV10": {"on_each_member's_sign": {"agree": 6, "disagree": 0}, "on_each_pair's_order": {"agree": 15, "disagree": 0}, "mean_difference": 1.46, "mean_absolute_difference_as_percent_of_the_mean_size": 108.2, "mean_absolute_difference_in_changes_between_members_as_percent_of_their_mean_size": 18.9}}}, {"quantity": "the adsorption energy, in eV", "methods_and_checks": [{"for": ["Co"], "about": "Plane-wave PAW DFT on slabs in the DFT code, with no zero-point terms. A learned potential proposed the structures, r²SCAN+rVV10 converged them, and any other method is a single point on those. This sort of step missed our check against measurements. Against 4 measured apparent activation energies, of silanes with silica's OH and of water with Al–CH₃, with zero-point terms added, r²SCAN+rVV10 was off by 0.27 eV on average (31% of their mean size), and too low in 2. On the same structures the error was 0.26 eV (30%) in HSE06-D3(BJ), 0.28 eV (33%) in rev-vdW-DF2, 0.48 eV (56%) in RPBE. Of 5 differences over 0.3 eV between those cases, r²SCAN+rVV10 had the right sign in 3, and was off by 0.45 eV (55%) on average. One reference was measured in supercritical CO₂, and one is our slope through two measured rates. No barrier of a metal precursor, or on a nitride, was checked. As a rough test of energies, one molecule's ligand exchanges in r²SCAN+rVV10 released this share of a whole cycle's measured heat, which includes the film's condensation: 72% for Al₂O₃. RPBE has no dispersion term, so can put a state that dispersion binds, as it does a large adsorbed molecule, far too high. The methods' agreement is therefore also counted without it. A value “on a cluster” is a hybrid's on the slab, corrected to the named method on a cluster that is cut from it, and so isn't independent of that hybrid's."}, {"for": ["Fe", "Mg", "Mn", "Ni", "Ru"], "about": "Plane-wave PAW DFT on slabs in the DFT code, with no zero-point terms. A learned potential proposed the structures, r²SCAN+rVV10 converged them, and any other method is a single point on those. This sort of step missed our check against measurements. Against 4 measured apparent activation energies, of silanes with silica's OH and of water with Al–CH₃, with zero-point terms added, r²SCAN+rVV10 was off by 0.27 eV on average (31% of their mean size), and too low in 2. On the same structures the error was 0.26 eV (30%) in HSE06-D3(BJ), 0.28 eV (33%) in rev-vdW-DF2, 0.48 eV (56%) in RPBE. Of 5 differences over 0.3 eV between those cases, r²SCAN+rVV10 had the right sign in 3, and was off by 0.45 eV (55%) on average. One reference was measured in supercritical CO₂, and one is our slope through two measured rates. No barrier of a metal precursor, or on a nitride, was checked. As a rough test of energies, one molecule's ligand exchanges in r²SCAN+rVV10 released this share of a whole cycle's measured heat, which includes the film's condensation: 72% for Al₂O₃. RPBE has no dispersion term, so can put a state that dispersion binds, as it does a large adsorbed molecule, far too high. The methods' agreement is therefore also counted without it."}], "members": [{"member": "Co", "note": "Its own record lists a doubt.", "r²SCAN+rVV10": -0.54, "HSE06-D3(BJ)": -0.57, "rev-vdW-DF2": -0.46, "RPBE": 0.3, "ωB97M-V on a cluster": -0.56}, {"member": "Fe", "note": "Its own record lists a doubt.", "r²SCAN+rVV10": -0.54, "HSE06-D3(BJ)": -0.57, "rev-vdW-DF2": -0.46, "RPBE": 0.24, "ωB97M-V": -0.57}, {"member": "Mg", "note": "Its own record lists a doubt. Its path starts with a bond already parted, so its barrier may be only a later part's.", "r²SCAN+rVV10": -0.73, "HSE06-D3(BJ)": -0.85, "rev-vdW-DF2": -0.61, "RPBE": 0.64, "ωB97M-V": -0.8}, {"member": "Mn", "r²SCAN+rVV10": -0.86, "HSE06-D3(BJ)": -1.04, "rev-vdW-DF2": -0.68, "RPBE": 0.52, "ωB97M-V": -0.87}, {"member": "Ni", "r²SCAN+rVV10": -0.51, "HSE06-D3(BJ)": -0.56, "rev-vdW-DF2": -0.44, "RPBE": 0.26}, {"member": "Ru", "note": "Its own record lists a doubt. Its largest rise ends at a product far above its lowest.", "r²SCAN+rVV10": -0.58, "HSE06-D3(BJ)": -0.64, "rev-vdW-DF2": -0.49, "RPBE": 0.22, "ωB97M-V": -0.62}], "agreement": {"margin": 0.03, "all methods but RPBE and ωB97M-V on a cluster": {"on_each_member's_sign": {"agree": 6, "disagree": 0}, "on_each_pair's_order": {"agree": 10, "disagree": 0, "too_close_to_tell": 5}}, "all methods": {"on_each_member's_sign": {"agree": 0, "disagree": 6}, "on_each_pair's_order": {"agree": 2, "disagree": 8, "too_close_to_tell": 5}}, "HSE06-D3(BJ) against r²SCAN+rVV10": {"on_each_member's_sign": {"agree": 6, "disagree": 0}, "on_each_pair's_order": {"agree": 12, "disagree": 0, "too_close_to_tell": 3}, "mean_difference": -0.0783, "mean_absolute_difference_as_percent_of_the_mean_size": 12.5, "mean_absolute_difference_in_changes_between_members_as_percent_of_their_mean_size": 43.6}, "rev-vdW-DF2 against r²SCAN+rVV10": {"on_each_member's_sign": {"agree": 6, "disagree": 0}, "on_each_pair's_order": {"agree": 10, "disagree": 0, "too_close_to_tell": 5}, "mean_difference": 0.103, "mean_absolute_difference_as_percent_of_the_mean_size": 16.5, "mean_absolute_difference_in_changes_between_members_as_percent_of_their_mean_size": 28.8}, "ωB97M-V against r²SCAN+rVV10": {"on_each_member's_sign": {"agree": 4, "disagree": 0}, "on_each_pair's_order": {"agree": 6, "disagree": 0}, "mean_difference": -0.0375, "mean_absolute_difference_as_percent_of_the_mean_size": 5.5, "mean_absolute_difference_in_changes_between_members_as_percent_of_their_mean_size": 17.1}, "RPBE against r²SCAN+rVV10": {"on_each_member's_sign": {"agree": 0, "disagree": 6}, "on_each_pair's_order": {"agree": 3, "disagree": 8, "too_close_to_tell": 4}, "mean_difference": 0.99, "mean_absolute_difference_as_percent_of_the_mean_size": 158.0, "mean_absolute_difference_in_changes_between_members_as_percent_of_their_mean_size": 205.9}}}, {"quantity": "the reaction energy, in eV", "methods_and_checks": [{"for": ["Co"], "about": "Plane-wave PAW DFT on slabs in the DFT code, with no zero-point terms. A learned potential proposed the structures, r²SCAN+rVV10 converged them, and any other method is a single point on those. This sort of step missed our check against measurements. Against 4 measured apparent activation energies, of silanes with silica's OH and of water with Al–CH₃, with zero-point terms added, r²SCAN+rVV10 was off by 0.27 eV on average (31% of their mean size), and too low in 2. On the same structures the error was 0.26 eV (30%) in HSE06-D3(BJ), 0.28 eV (33%) in rev-vdW-DF2, 0.48 eV (56%) in RPBE. Of 5 differences over 0.3 eV between those cases, r²SCAN+rVV10 had the right sign in 3, and was off by 0.45 eV (55%) on average. One reference was measured in supercritical CO₂, and one is our slope through two measured rates. No barrier of a metal precursor, or on a nitride, was checked. As a rough test of energies, one molecule's ligand exchanges in r²SCAN+rVV10 released this share of a whole cycle's measured heat, which includes the film's condensation: 72% for Al₂O₃. RPBE has no dispersion term, so can put a state that dispersion binds, as it does a large adsorbed molecule, far too high. The methods' agreement is therefore also counted without it. A value “on a cluster” is a hybrid's on the slab, corrected to the named method on a cluster that is cut from it, and so isn't independent of that hybrid's."}, {"for": ["Fe", "Mg", "Mn", "Ni", "Ru"], "about": "Plane-wave PAW DFT on slabs in the DFT code, with no zero-point terms. A learned potential proposed the structures, r²SCAN+rVV10 converged them, and any other method is a single point on those. This sort of step missed our check against measurements. Against 4 measured apparent activation energies, of silanes with silica's OH and of water with Al–CH₃, with zero-point terms added, r²SCAN+rVV10 was off by 0.27 eV on average (31% of their mean size), and too low in 2. On the same structures the error was 0.26 eV (30%) in HSE06-D3(BJ), 0.28 eV (33%) in rev-vdW-DF2, 0.48 eV (56%) in RPBE. Of 5 differences over 0.3 eV between those cases, r²SCAN+rVV10 had the right sign in 3, and was off by 0.45 eV (55%) on average. One reference was measured in supercritical CO₂, and one is our slope through two measured rates. No barrier of a metal precursor, or on a nitride, was checked. As a rough test of energies, one molecule's ligand exchanges in r²SCAN+rVV10 released this share of a whole cycle's measured heat, which includes the film's condensation: 72% for Al₂O₃. RPBE has no dispersion term, so can put a state that dispersion binds, as it does a large adsorbed molecule, far too high. The methods' agreement is therefore also counted without it."}], "members": [{"member": "Co", "note": "Its own record lists a doubt. In RPBE another of its products lies lower.", "r²SCAN+rVV10": 0.93, "HSE06-D3(BJ)": 0.26, "rev-vdW-DF2": 1.54, "RPBE": 1.83}, {"member": "Fe", "note": "Its own record lists a doubt. In RPBE another of its products lies lower.", "r²SCAN+rVV10": 1.46, "HSE06-D3(BJ)": 0.46, "rev-vdW-DF2": 2.36, "RPBE": 2.46, "ωB97M-V": 0.83}, {"member": "Mg", "note": "Its own record lists a doubt. Its path starts with a bond already parted, so its barrier may be only a later part's.", "r²SCAN+rVV10": -0.21, "HSE06-D3(BJ)": -0.44, "rev-vdW-DF2": -0.27, "RPBE": 0.32, "ωB97M-V": -0.31}, {"member": "Mn", "r²SCAN+rVV10": -0.24, "HSE06-D3(BJ)": -0.52, "rev-vdW-DF2": -0.18, "RPBE": 0.4, "ωB97M-V": -0.27}, {"member": "Ni", "r²SCAN+rVV10": 0.56, "HSE06-D3(BJ)": 0.47, "rev-vdW-DF2": 0.3, "RPBE": 0.95}, {"member": "Ru", "note": "Its own record lists a doubt. Its largest rise ends at a product far above its lowest.", "r²SCAN+rVV10": 2.04, "HSE06-D3(BJ)": 2.05, "rev-vdW-DF2": 1.96, "RPBE": 2.3, "ωB97M-V": 2.13}], "agreement": {"margin": 0.03, "all methods but RPBE": {"on_each_member's_sign": {"agree": 6, "disagree": 0}, "on_each_pair's_order": {"agree": 11, "disagree": 3, "too_close_to_tell": 1}}, "all methods": {"on_each_member's_sign": {"agree": 4, "disagree": 2}, "on_each_pair's_order": {"agree": 11, "disagree": 3, "too_close_to_tell": 1}}, "HSE06-D3(BJ) against r²SCAN+rVV10": {"on_each_member's_sign": {"agree": 6, "disagree": 0}, "on_each_pair's_order": {"agree": 12, "disagree": 1, "too_close_to_tell": 2}, "mean_difference": -0.377, "mean_absolute_difference_as_percent_of_the_mean_size": 41.9, "mean_absolute_difference_in_changes_between_members_as_percent_of_their_mean_size": 40.8}, "rev-vdW-DF2 against r²SCAN+rVV10": {"on_each_member's_sign": {"agree": 6, "disagree": 0}, "on_each_pair's_order": {"agree": 13, "disagree": 1, "too_close_to_tell": 1}, "mean_difference": 0.195, "mean_absolute_difference_as_percent_of_the_mean_size": 36.2, "mean_absolute_difference_in_changes_between_members_as_percent_of_their_mean_size": 47.6}, "ωB97M-V against r²SCAN+rVV10": {"on_each_member's_sign": {"agree": 4, "disagree": 0}, "on_each_pair's_order": {"agree": 5, "disagree": 0, "too_close_to_tell": 1}, "mean_difference": -0.168, "mean_absolute_difference_as_percent_of_the_mean_size": 21.5, "mean_absolute_difference_in_changes_between_members_as_percent_of_their_mean_size": 26.2}, "RPBE against r²SCAN+rVV10": {"on_each_member's_sign": {"agree": 4, "disagree": 2}, "on_each_pair's_order": {"agree": 13, "disagree": 1, "too_close_to_tell": 1}, "mean_difference": 0.62, "mean_absolute_difference_as_percent_of_the_mean_size": 68.4, "mean_absolute_difference_in_changes_between_members_as_percent_of_their_mean_size": 31.8}}}]}